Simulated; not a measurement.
{"formula": "La6IrSn2", "space_group": "P-62m", "property": "magnetic moments under pressure", "method": {"name": "r²SCAN, from cells of slightly less and more volume with the shape and atoms relaxed, at 0 K", "program": "dft", "known_error": "In our tests of r²SCAN on three strongly magnetic metals, the net moment's fall with pressure was within 12% of the measured one in two of them, but three times too small in YFe₂, and in 29 crystals whose d ln m/d ln V was 1 or more, another meta-GGA found no magnetic order in half, and typically differed by a factor of two in the rest."}, "notes": ["The values leave out spin–orbit coupling.", "The remaining notes are on the crystal's structure and ground state.", "r²SCAN can give a metal moments that are too large, or that the real one lacks, and can choose the wrong order."], "caution": "Some of these results are doubtful; see the notes after them.", "structure": {"cell": {"a": 8.669, "c": 4.398}, "sites": [["La", "3f", 0.4081, 0, 0], ["La", "3g", 0.7639, 0, 0.5], ["Ir", "1a", 0, 0, 0], ["Sn", "2d", "1/3", "2/3", 0.5]], "relaxed_in": "r²SCAN", "starting_structure": "a calculated one from the Alexandria database"}, "values": {"log_moment_slope_with_log_volume": null, "hydrostatic_bulk_modulus_GPa": null}, "ground_state": {"method": "r²SCAN", "program": "dft", "energy_above_hull_meV_per_atom": 55, "magnetic_order": "antiferromagnetic"}, "notes_on_the_results": {"notes": ["Under pressure the cell has a strain that costs next to nothing, so no slope is given.", "Its elastic constants didn't settle whether the structure is mechanically stable, and these results are for it with its symmetry kept.", "The remaining notes are on the crystal's structure and ground state.", "In its magnetic order, a distortion shifts atoms by up to 0.04 Å, which is averaged out in the structure that is given."]}, "run_times": {"this_property": ["r²SCAN relaxation in a fixed cell, 5 runs (18 atoms, 180 k-points, spin-polarised): from 3.8 min (3 steps) to 11 min (13 steps) on 16 vCPUs (AMD EPYC), summing to 33 min."]}}